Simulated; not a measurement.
{"formula": "SrV3(BO3)4", "space_group": "P1", "property": "magnetic ground state among collinear orders", "method": {"name": "r²SCAN+U (U = 1 eV on V)", "program": "dft", "known_error": "On oxides and halides with a U in our tests, it told rightly whether a magnet has a net moment or is an antiferromagnet in 158 of 184, missed measured ordered moments by 0.3 μB on average, and gave an order to 10 of 11 that really have none. Its competing phases and elements may have used one too. Put on one zero, their energies agreed within 0.13 meV per atom in nine of ten, but about one magnetic run in fifty ended in another state."}, "notes": ["The moments are spins alone, and a site's is that within a sphere whose radius is about 0.4 of its atom's shortest bond.", "A label such as V1 counts that element's sites, in the structure's order.", "In our tests on oxides, the gap in r²SCAN with a U missed measured ones by 0.5 eV on average, and was about as often too wide as too narrow.", "With a U, an order of the d orbitals can distort a crystal far more than it really does."], "caution": "Some of these results are doubtful; see the notes after them.", "structure": {"cell": {"a": 6.04, "b": 6.106, "c": 6.133, "alpha": 103.89, "beta": 104.14, "gamma": 103.39}, "sites": [["Sr", "1a", 0, 0, 0], ["V", "1a", 0.4442, 0.9957, 0.5535], ["V", "1a", 0.5565, 0.4377, 0.9946], ["V", "1a", 0.9946, 0.544, 0.443], ["B", "1a", 0.0586, 0.4969, 0.938], ["B", "1a", 0.5, 0.9352, 0.0574], ["B", "1a", 0.5017, 0.4968, 0.503], ["B", "1a", 0.9418, 0.0525, 0.4983], ["O", "1a", 0.0278, 0.6155, 0.7806], ["O", "1a", 0.0888, 0.9073, 0.494], ["O", "1a", 0.2336, 0.3874, 0.9733], ["O", "1a", 0.3524, 0.6342, 0.4968], ["O", "1a", 0.3898, 0.9741, 0.2243], ["O", "1a", 0.5, 0.0802, 0.9104], ["O", "1a", 0.5034, 0.3525, 0.6486], ["O", "1a", 0.6143, 0.7681, 0.0246], ["O", "1a", 0.649, 0.4967, 0.3612], ["O", "1a", 0.7759, 0.0187, 0.6116], ["O", "1a", 0.9058, 0.4814, 0.0757], ["O", "1a", 0.9709, 0.2189, 0.3859]], "relaxed_in": "r²SCAN+U (U = 1 eV on V)", "starting_structure": "a calculated one from the Alexandria database"}, "values": {"magnetic_order": "ferromagnetic", "kind_of_order_is_decided_in_this_method": true, "net_moment_μB_per_formula_unit": 5.0, "magnetisation_T": 0.29, "site_moments_μB": {"V1": 1.37, "V2": 1.16, "V3": 1.39, "O7": -0.04}, "list_of_orders": [{"order": "parallel spins", "energy_meV_per_magnetic_atom": 0}, {"order": "spins opposed in none of the V2–V3 pairs at 3.13 Å, all of the V1–V3 pairs at 3.19 Å and none of the V2–V3 pairs at 4.45 Å", "energy_meV_per_magnetic_atom": 5.0}, {"order": "spins opposed in half of the V2–V3 pairs at 3.13 Å, none of the V1–V3 pairs at 3.19 Å and half of the V2–V3 pairs at 4.45 Å", "energy_meV_per_magnetic_atom": 5.3}, {"order": "spins opposed in all of the V2–V3 pairs at 3.13 Å, none of the V1–V3 pairs at 3.19 Å and none of the V2–V3 pairs at 4.45 Å", "energy_meV_per_magnetic_atom": 7.6}]}, "ground_state": {"method": "r²SCAN+U", "program": "dft", "energy_above_hull_meV_per_atom": 43}, "notes_on_the_results": {"notes": ["By their coarse meshes of k-points, the list's energies can be several meV off.", "The crystal's relaxation began in space group R32 with 20 atoms in the primitive cell, and didn't keep that symmetry.", "This is the lowest state found from 34 collinear starts. The list's distances and energies, per V, are from rougher runs with fewer k-points, on the structure relaxed from parallel spins. The list leaves out further states, from +8.4 up.", "The electrons with a U may settle in several states, and this is the lowest that a search found in this cell. The orbitals with a U have less symmetry than the starting structure, and the atoms were free to follow."]}}